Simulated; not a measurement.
{"material": "amorphous Al₂Hf₂O₇ on 4H-SiC", "family": "amorphous insulators on GaN and silicon carbide", "design": {"channel": "4H-SiC", "host": "Hf", "guest": "Al", "share": 0.5, "nitrogen": 0}, "what": "one cell of amorphous Al₂Hf₂O₇", "formula": "Al20Hf20O70", "method": "Quenched from the melt with the learned potential PET-MAD, which also gave the vibrations, and relaxed with its cell in r²SCAN (our DFT code). The gap with vibrations is from one snapshot, so its difference from the gap at rest is noisy. A gap is at Γ. It passes over one filled level for every 20 anions, and up to as many empty ones that are spread over fewer than ten atoms. The optical permittivity is from r²SCAN in VASP.", "check_against_measurements": {"summary": "Barriers for holes were compared with 18 photoemission values from three groups, mostly of simple oxides on GaN. A change of insulator within one group's values was 0.63 eV off, against 1.03 eV for predicting no change, but among the metal oxides alone it was hardly better than predicting no change. Barriers for electrons failed the same check (1.6 eV off, no better than no change), and oxynitrides, the interface's own dipole and the other properties are unchecked.", "properties": {"barrier for holes": {"bar": "missed, with an error in a change of 0.63 eV, where 0.5 was allowed and predicting no change gives 1.03", "least_change_taken_as_resolved": "0.65 eV"}}, "failed": {"barrier for electrons": "an error in a change of 1.63 eV, against a bar of 0.50 and 1.60 for predicting no change"}}, "known_limit": "Against 12 measured cases on GaN and SiC, ten of this method's conduction edges were within about 0.8 eV, as often high as low. MgO's was about 3 eV too low, and that of an oxide of Al and Ti 1.5 eV too high. So a change in the barrier for electrons between insulators was no better than predicting none.", "caveats": ["By our own rule, a cell is partly crystallised if its cations' strongest Bragg peak is over half a perfect crystal's. Glassy ones have 0.15 to 0.4 of it, and some lie between.", "The hybrid's gaps of these glasses can miss those of real films by about 2 eV either way. Silica's is 9.9 eV against a measured 8.9 (Afanas'ev and Stesmans, 2000), and MgO's barriers on GaN are 2.3 eV for holes and 0.1 for electrons, against a measured 1.2 and 2.8 (Supardan and colleagues, 2019)."], "quench_ps": 14.1, "partly_crystallised": false, "density_g_cm3": 6.654, "optical_permittivity_zz": 3.589, "gap_ev": {"r2scan": 4.716, "hse06": 5.81, "dielectric_dependent_pbe0": 6.842, "dielectric_dependent_pbe0_with_vibrations": 6.461}, "cations": {"Al": {"anions_around": 4.6, "median_bond_angstrom": 1.819}, "Hf": {"anions_around": 6.3, "median_bond_angstrom": 2.101}}, "largest_force_left_ev_angstrom": 0.022, "structure_from_learned_potential": {"lattice_angstrom": [[11.009, 0.0, 0.0], [0.0, 11.009, 0.0], [0.0, 0.0, 11.009]], "sites_fractional": [["Hf", 0.6261, 0.7214, 0.8617], ["O", 0.4359, 0.7488, 0.5163], ["O", 0.5634, 0.614, 0.722], ["Hf", 0.0367, 0.3309, 0.1599], ["Al", 0.4971, 0.4981, 0.6372], ["Hf", 0.9036, 0.743, 0.6022], ["O", 0.0018, 0.2458, 0.309], ["Al", 0.3671, 0.474, 0.8909], ["Al", 0.324, 0.3226, 0.0655], ["O", 0.5106, 0.3482, 0.5668], ["Al", 0.9129, 0.77, 0.9393], ["O", 0.3918, 0.6267, 0.9227], ["O", 0.9814, 0.8026, 0.4378], ["Al", 0.5022, 0.1413, 0.1474], ["Al", 0.3965, 0.2806, 0.6633], ["Al", 0.4752, 0.314, 0.3992], ["O", 0.8811, 0.2659, 0.5972], ["O", 0.7261, 0.8748, 0.2821], ["Al", 0.093, 0.8413, 0.7802], ["O", 0.0664, 0.507, 0.1743], ["O", 0.1843, 0.7573, 0.6018], ["O", 0.8484, 0.3463, 0.1333], ["O", 0.5321, 0.7597, 0.0359], ["Hf", 0.8742, 0.2917, 0.7985], ["O", 0.24, 0.0603, 0.2755], ["O", 0.9019, 0.6073, 0.9609], ["Al", 0.136, 0.7646, 0.4211], ["O", 0.0422, 0.2113, 0.7562], ["O", 0.7561, 0.7299, 0.7087], ["O", 0.5977, 0.2342, 0.0631], ["O", 0.5367, 0.8468, 0.7538], ["O", 0.6586, 0.5733, 0.9743], ["O", 0.2514, 0.884, 0.413], ["O", 0.4504, 0.4029, 0.775], ["Hf", 0.7995, 0.517, 0.0882], ["Hf", 0.3653, 0.0591, 0.4077], ["O", 0.7649, 0.8438, 0.9104], ["O", 0.8705, 0.0552, 0.4675], ["O", 0.3844, 0.9863, 0.5871], ["O", 0.9875, 0.9817, 0.2593], ["Al", 0.9946, 0.1021, 0.3689], ["O", 0.1425, 0.504, 0.7689], ["O", 0.8993, 0.4623, 0.7257], ["O", 0.0976, 0.1249, 0.5038], ["Hf", 0.6148, 0.7361, 0.5805], ["Hf", 0.7021, 0.3005, 0.5437], ["O", 0.9961, 0.7071, 0.7865], ["O", 0.3357, 0.2263, 0.4939], ["Hf", 0.5407, 0.8565, 0.2021], ["O", 0.5417, 0.671, 0.2778], ["Al", 0.9399, 0.4336, 0.5672], ["O", 0.2412, 0.2894, 0.6908], ["O", 0.5676, 0.5658, 0.4947], ["Al", 0.1794, 0.2582, 0.5437], ["O", 0.1691, 0.695, 0.0239], ["O", 0.6569, 0.9159, 0.5556], ["Hf", 0.1764, 0.5595, 0.5947], ["O", 0.6873, 0.3139, 0.7288], ["O", 0.1824, 0.962, 0.083], ["O", 0.7646, 0.6998, 0.4704], ["O", 0.5114, 0.9631, 0.3563], ["O", 0.3497, 0.5251, 0.5804], ["O", 0.3312, 0.6028, 0.1891], ["Al", 0.9927, 0.5409, 0.8379], ["O", 0.8283, 0.0705, 0.0327], ["O", 0.9924, 0.5935, 0.5611], ["O", 0.4432, 0.4205, 0.0291], ["O", 0.2097, 0.6214, 0.4137], ["O", 0.2193, 0.2935, 0.1765], ["Al", 0.7704, 0.0073, 0.895], ["Hf", 0.697, 0.0289, 0.3898], ["Hf", 0.9594, 0.0853, 0.6346], ["Hf", 0.3931, 0.6029, 0.3847], ["O", 0.0047, 0.9051, 0.9053], ["O", 0.0048, 0.3836, 0.9114], ["Al", 0.2182, 0.1255, 0.1276], ["Hf", 0.9947, 0.9916, 0.07], ["O", 0.8423, 0.0872, 0.7723], ["Al", 0.7558, 0.2075, 0.1049], ["O", 0.8284, 0.621, 0.2392], ["Al", 0.219, 0.8995, 0.233], ["O", 0.9199, 0.8158, 0.099], ["O", 0.5558, 0.0007, 0.1088], ["O", 0.8105, 0.4479, 0.4757], ["Al", 0.3184, 0.8413, 0.5624], ["Hf", 0.3097, 0.785, 0.9819], ["O", 0.1221, 0.7658, 0.2538], ["Al", 0.139, 0.337, 0.8145], ["O", 0.2439, 0.8497, 0.829], ["O", 0.7285, 0.1399, 0.2552], ["O", 0.3573, 0.8454, 0.1724], ["O", 0.6222, 0.1367, 0.5277], ["O", 0.0967, 0.3948, 0.5311], ["O", 0.2521, 0.3646, 0.9277], ["O", 0.4671, 0.167, 0.7442], ["Hf", 0.551, 0.0111, 0.6779], ["O", 0.3642, 0.1654, 0.0608], ["O", 0.7629, 0.2756, 0.9373], ["O", 0.6277, 0.0662, 0.8493], ["Hf", 0.5893, 0.2469, 0.8722], ["Hf", 0.8882, 0.7959, 0.2762], ["Al", 0.1694, 0.6272, 0.1699], ["O", 0.6447, 0.4887, 0.1865], ["O", 0.4603, 0.1848, 0.2992], ["O", 0.6326, 0.3556, 0.3811], ["Hf", 0.6954, 0.538, 0.3629], ["O", 0.9992, 0.9076, 0.6607], ["O", 0.0685, 0.1627, 0.0674], ["O", 0.4015, 0.4362, 0.341], ["Hf", 0.5051, 0.5809, 0.1055]]}, "structure_after_r2scan": {"lattice_angstrom": [[11.229, -0.155, 0.367], [-0.155, 10.964, -0.33], [0.367, -0.33, 10.623]], "sites_fractional": [["Hf", 0.6299, 0.7179, 0.8519], ["O", 0.4237, 0.7369, 0.5284], ["O", 0.5509, 0.6187, 0.6991], ["Hf", 0.0372, 0.3412, 0.1832], ["Al", 0.4773, 0.4972, 0.6184], ["Hf", 0.9048, 0.7203, 0.5828], ["O", 0.9819, 0.2579, 0.3349], ["Al", 0.3789, 0.4855, 0.904], ["Al", 0.338, 0.3804, 0.1347], ["O", 0.4986, 0.3388, 0.555], ["Al", 0.9074, 0.7786, 0.9283], ["O", 0.4321, 0.6391, 0.9237], ["O", 0.9882, 0.7799, 0.4139], ["Al", 0.4982, 0.1513, 0.1577], ["Al", 0.3792, 0.275, 0.6781], ["Al", 0.4933, 0.3217, 0.3834], ["O", 0.8656, 0.2512, 0.5892], ["O", 0.7167, 0.8649, 0.2808], ["Al", 0.0921, 0.8236, 0.7499], ["O", 0.0775, 0.5168, 0.1721], ["O", 0.1603, 0.7392, 0.5984], ["O", 0.849, 0.3511, 0.1619], ["O", 0.5956, 0.7551, 0.0469], ["Hf", 0.8725, 0.287, 0.7931], ["O", 0.2602, 0.0494, 0.2678], ["O", 0.9013, 0.6151, 0.9587], ["Al", 0.1472, 0.7675, 0.4093], ["O", 0.0294, 0.1916, 0.7281], ["O", 0.7466, 0.7232, 0.689], ["O", 0.6169, 0.2421, 0.0967], ["O", 0.5063, 0.8553, 0.8156], ["O", 0.6648, 0.5619, 0.9425], ["O", 0.2512, 0.8885, 0.4506], ["O", 0.4202, 0.4245, 0.757], ["Hf", 0.7958, 0.4925, 0.0512], ["Hf", 0.354, 0.0482, 0.4302], ["O", 0.7687, 0.8549, 0.8996], ["O", 0.8596, 0.0232, 0.4639], ["O", 0.3915, 0.981, 0.6133], ["O", 0.9956, 0.9919, 0.2485], ["Al", 0.9807, 0.1054, 0.3723], ["O", 0.1416, 0.5238, 0.7714], ["O", 0.9024, 0.4525, 0.7188], ["O", 0.0769, 0.1093, 0.5021], ["Hf", 0.6083, 0.727, 0.5585], ["Hf", 0.6944, 0.2946, 0.5499], ["O", 0.9788, 0.7003, 0.7689], ["O", 0.3041, 0.1963, 0.5432], ["Hf", 0.547, 0.8652, 0.1968], ["O", 0.5037, 0.6908, 0.266], ["Al", 0.9408, 0.4071, 0.5523], ["O", 0.228, 0.2892, 0.7415], ["O", 0.5631, 0.5563, 0.4603], ["Al", 0.1476, 0.2287, 0.6043], ["O", 0.2043, 0.6986, 0.9933], ["O", 0.6399, 0.9072, 0.5802], ["Hf", 0.1676, 0.5439, 0.578], ["O", 0.677, 0.3184, 0.7384], ["O", 0.1921, 0.9855, 0.0548], ["O", 0.7665, 0.6926, 0.4473], ["O", 0.5063, 0.9559, 0.37], ["O", 0.3404, 0.5066, 0.5462], ["O", 0.3323, 0.5602, 0.162], ["Al", 0.9861, 0.5451, 0.8265], ["O", 0.8338, 0.0894, 0.0426], ["O", 0.9935, 0.5678, 0.5333], ["O", 0.4711, 0.4141, 0.0093], ["O", 0.2137, 0.6186, 0.3984], ["O", 0.2125, 0.3056, 0.2106], ["Al", 0.7545, 0.0185, 0.9147], ["Hf", 0.6846, 0.0133, 0.411], ["Hf", 0.9381, 0.0568, 0.6302], ["Hf", 0.3889, 0.591, 0.3727], ["O", 0.0202, 0.8993, 0.8918], ["O", 0.9994, 0.3899, 0.9109], ["Al", 0.2281, 0.1489, 0.1358], ["Hf", 0.0046, 0.0051, 0.0601], ["O", 0.8282, 0.091, 0.7837], ["Al", 0.7599, 0.2093, 0.1515], ["O", 0.8389, 0.6116, 0.2196], ["Al", 0.2373, 0.9065, 0.1829], ["O", 0.9202, 0.8279, 0.0917], ["O", 0.5613, 0.0139, 0.1133], ["O", 0.807, 0.441, 0.4849], ["Al", 0.3101, 0.8356, 0.5983], ["Hf", 0.3369, 0.7989, 0.93], ["O", 0.1658, 0.7728, 0.2368], ["Al", 0.1527, 0.383, 0.856], ["O", 0.2518, 0.8454, 0.7728], ["O", 0.738, 0.1344, 0.2933], ["O", 0.3746, 0.8513, 0.1128], ["O", 0.6193, 0.1277, 0.5577], ["O", 0.0973, 0.3698, 0.5489], ["O", 0.2509, 0.4163, 0.9749], ["O", 0.4625, 0.1856, 0.7717], ["Hf", 0.5367, 0.0167, 0.7103], ["O", 0.3757, 0.2043, 0.0814], ["O", 0.7607, 0.3319, 0.9438], ["O", 0.6199, 0.086, 0.8768], ["Hf", 0.5843, 0.2697, 0.903], ["Hf", 0.8772, 0.7864, 0.268], ["Al", 0.1874, 0.6278, 0.14], ["O", 0.6491, 0.5006, 0.1761], ["O", 0.4595, 0.1758, 0.3229], ["O", 0.6468, 0.3455, 0.3688], ["Hf", 0.7234, 0.518, 0.351], ["O", 0.9861, 0.8875, 0.6477], ["O", 0.0782, 0.1803, 0.0746], ["O", 0.4196, 0.4171, 0.2907], ["Hf", 0.5259, 0.5894, 0.0946]]}, "run_times": ["r²SCAN and HSE06 on the channel's crystal in our DFT code (8 atoms): 8 s on 16 vCPUs (Intel Xeon).", "melt, quench and vibrations of the glass with PET-MAD, 6 runs (110 atoms): 1,183 to 3,055 s each on 4 vCPUs (AMD EPYC, Intel Xeon).", "r²SCAN relaxation of the glass in our DFT code, 6 runs (110 atoms): 103 to 421 s each on 16 vCPUs (AMD EPYC, Intel Xeon).", "levels of the glass in our DFT code, once with HSE06 and twice with dielectric-dependent PBE0, 6 runs (110 atoms): 289 to 497 s each on 16 vCPUs (AMD EPYC).", "melt and quench of the insulator on the channel with PET-MAD, 10 runs (279 atoms): 923 to 3,108 s each on 16 vCPUs (AMD EPYC, Intel Xeon).", "r²SCAN relaxation of the stack in our DFT code, 10 runs (375 atoms): 205 to 587 s each on 16 vCPUs (AMD EPYC, Intel Xeon)."]}